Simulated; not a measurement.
{"formula": "Y3Ag2", "space_group": "I4/mmm", "property": "electric field gradients and quadrupole couplings", "method": {"name": "r²SCAN", "program": "dft", "known_error": "In our tests on 74 crystals, none a known magnet or with a U, 83 quadrupole couplings lay typically 10% from the measured ones, but small ones can be far off, and in four salts with nearly degenerate d orbitals Fe's Mössbauer splittings were mostly 1.6 to 3 times too large."}, "notes": ["The gradients are for atoms at rest. Vzz is the tensor's principal value of largest size. A site's number counts its element's sites in the structure's order.", "The gradients are those of the magnetic state, whose order, uneven filling of the orbitals or slight distortion can give a site a gradient or an asymmetry that the structure's symmetry forbids. Where it makes a site's atoms differ, the largest is given.", "The remaining notes are on the crystal's structure and ground state.", "r²SCAN can give a metal moments that are too large, or that the real one lacks, and can choose the wrong order."], "caution": "Some of these results are doubtful; see the notes after them.", "values": {"sites": {"Y1": {"Vzz_1e21_V_per_m2": -0.49, "asymmetry": 0.0}, "Y2": {"Vzz_1e21_V_per_m2": 0.92, "asymmetry": 0.0}, "Ag": {"Vzz_1e21_V_per_m2": -1.14, "asymmetry": 0.0, "Vzz_axis": "along c"}}}, "structure": {"cell": {"a": 3.625, "c": 19.636}, "sites": [["Y", "2a", 0, 0, 0], ["Y", "4e", 0, 0, 0.1847], ["Ag", "4e", 0, 0, 0.4064]], "relaxed_in": "r²SCAN", "starting_structure": "a calculated one from the Alexandria database"}, "ground_state": {"method": "r²SCAN", "program": "dft", "energy_above_hull_meV_per_atom": 13, "magnetic_order": "antiferromagnetic"}, "notes_on_the_results": {"notes": ["By Löwdin's projections, Ag's d orbitals hold 9.74 electrons, and dxy + dx²−y² − (dxz + dyz)/2 − dz² is 0.00, with z along the axis of Vzz. These counts move charge from anions to cations, so they compare only between sites with like neighbours, and to about 0.03 electron. A positive imbalance makes Vzz more positive, but uneven p orbitals, which aren't counted, often outweigh it.", "At Y1 and Y2, a coarser mesh of k-points may change the gradient by up to a quarter, or by 0.04 × 10²¹ V/m² where it is small."]}, "run_times": {"this_property": ["r²SCAN single point with electric field gradients, 2 runs (10 atoms, spin-polarised): 59 s (784 k-points) and 75 s (1,536 k-points) on 16 vCPUs (AMD EPYC).", "r²SCAN single point (10 atoms, 392 k-points, spin-polarised): 41 s on 16 vCPUs (AMD EPYC).", "Together these used 47 vCPU-minutes."]}}